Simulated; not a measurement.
{"formula": "Co2Mn3Ti(PO4)6", "space_group": "P1", "property": "relaxed structure and formation energy", "method": {"name": "r²SCAN+U (U = 2.3 eV on Co, 1.7 eV on Mn and 1.4 eV on Ti)", "program": "dft", "known_error": "On oxides and halides with a U in our tests, it missed measured formation enthalpies by 0.03 eV per atom and volumes by 1% on average. Its competing phases and elements may have used any of our builds. Put on one zero, their energies agreed within 0.13 meV per atom in nine of ten, but about one magnetic run in fifty ended in another state."}, "notes": ["A learned potential took the relaxation's first steps, and DFT finished it. No distortion of lower symmetry was looked for, except any that an order of spins or orbitals brings, so the crystal may be unstable against one.", "The hull is built from a list of measured and predicted phases of these elements, in the same method. Most of those were relaxed by a learned potential and then loosely by DFT, which in a few left the potential's cell as it was.", "The energies of the metals with a U, and of O₂, F₂ and Cl₂, each have a shift that is fitted to measured formation enthalpies.", "A label such as Co1 counts that element's sites, in the structure's order.", "The formation energy is relative to Co's fitted energy, Mn's fitted energy, Ti's fitted energy, black P (measured enthalpies usually start from red P or else from white P, which lies higher) and O₂'s fitted energy.", "In our tests on oxides, the gap in r²SCAN with a U missed measured ones by 0.5 eV on average, and was about as often too wide as too narrow.", "r²SCAN+U can choose the wrong magnetic order, or give one to a crystal that really has none.", "With a U, an order of the d orbitals can distort a crystal far more than it really does."], "caution": "Some of these results are doubtful; see the notes after them.", "values": {"formation_energy_eV_per_atom": -2.318, "energy_above_hull_meV_per_atom": 34, "band_gap_eV": 0.8, "gap_is_direct": false, "least_direct_gap_eV": 0.93, "density_g_per_cm3": 3.49, "volume_Å3_per_atom": 11.9, "magnetic_order": "ferrimagnetic", "kind_of_order_is_decided_in_this_method": false, "net_moment_μB_per_formula_unit": 3.0, "dimensions_of_bonding": 3, "is_polar": true, "nearest_neighbours_Å": {"P–O": 1.49, "Mn–O": 1.86, "Ti–O": 1.86, "Co–O": 2.02}, "neighbours": {"Co1 and Co2": "6 O at 2.02 to 2.26 Å", "Mn1 and Mn2": "6 O at 1.88 to 2.26 Å [MnO₆ octahedron, uneven bonds, angles 77 to 101°]", "Mn3": "6 O at 1.86 to 1.95 Å [MnO₆ octahedron, angles 79 to 97°]", "Ti": "6 O at 1.86 to 2.02 Å [TiO₆ octahedron, angles 79 to 96°]", "P1, P2, P3, P4, P5 and P6": "4 O at 1.49 to 1.58 Å", "O1, O2, O10, O14, O17, O21 and O22": "1 P at 1.54 to 1.58 Å, 1 Mn at 1.92 to 1.97 Å and 1 Co at 2.13 to 2.26 Å", "O3, O4, O7, O8, O12, O15, O19, O23 and O24": "1 P at 1.49 to 1.53 Å and 1 Mn at 1.86 to 2.04 Å (P–O–Mn 150 to 157°)", "O5 and O6": "1 P at 1.52 Å, 1 Co at 2.02 to 2.04 Å and 1 Mn at 2.25 to 2.26 Å", "O9, O13 and O18": "1 P at 1.55 to 1.56 Å, 1 Ti at 1.99 to 2.02 Å and 1 Co at 2.13 to 2.24 Å", "O11, O16 and O20": "1 P at 1.53 to 1.54 Å and 1 Ti at 1.86 to 1.88 Å (P–O–Ti 152 to 158°)"}, "shortest_distances_of_other_pairs_Å": {"Co–Mn": 2.9, "Co–Ti": 2.94}, "lowest_mixture_of_other_formulas": [{"formula": "MnPO4", "space_group": "P2_1/c", "share_of_atoms": 0.333, "formation_energy_eV_per_atom": -2.34, "structure_is_by_analogy": true}, {"formula": "Co2P2O7", "space_group": "P2_1/c", "share_of_atoms": 0.306, "formation_energy_eV_per_atom": -2.133, "structure_is_from": "the Materials Project"}, {"formula": "TiP2O7", "space_group": "P2_1/c", "share_of_atoms": 0.278, "formation_energy_eV_per_atom": -2.761, "structure_is_by_analogy": true}, {"formula": "MnO2", "space_group": "P4_2/mnm", "share_of_atoms": 0.083, "formation_energy_eV_per_atom": -1.836, "structure_is_from": "the Materials Project"}], "energy_above_that_mixture_meV_per_atom": 34}, "structure": {"cell": {"a": 8.254, "b": 8.44, "c": 8.509, "alpha": 119.69, "beta": 118.85, "gamma": 90}, "sites": [["Co", "1a", 0, 0, 0], ["Co", "1a", 0.4966, 0.4972, 0.9922], ["Mn", "1a", 0.1326, 0.8549, 0.7058], ["Mn", "1a", 0.3575, 0.6428, 0.2844], ["Mn", "1a", 0.8539, 0.1403, 0.2781], ["Ti", "1a", 0.6419, 0.3575, 0.7083], ["P", "1a", 0.044, 0.5341, 0.7747], ["P", "1a", 0.2434, 0.0393, 0.4953], ["P", "1a", 0.4558, 0.2547, 0.2108], ["P", "1a", 0.5415, 0.7559, 0.7969], ["P", "1a", 0.7451, 0.9539, 0.4895], ["P", "1a", 0.9508, 0.4531, 0.2004], ["O", "1a", 0.0428, 0.7317, 0.8062], ["O", "1a", 0.0782, 0.0571, 0.3147], ["O", "1a", 0.1142, 0.4875, 0.1739], ["O", "1a", 0.1859, 0.0073, 0.6233], ["O", "1a", 0.2433, 0.5497, 0.9426], ["O", "1a", 0.2584, 0.0999, 0.0539], ["O", "1a", 0.3028, 0.8791, 0.3692], ["O", "1a", 0.3784, 0.816, 0.8217], ["O", "1a", 0.403, 0.2379, 0.6646], ["O", "1a", 0.4443, 0.4177, 0.1741], ["O", "1a", 0.5154, 0.3315, 0.4427], ["O", "1a", 0.5189, 0.7028, 0.59], ["O", "1a", 0.5619, 0.59, 0.8317], ["O", "1a", 0.5837, 0.7581, 0.3119], ["O", "1a", 0.6134, 0.1817, 0.1769], ["O", "1a", 0.6728, 0.1129, 0.5993], ["O", "1a", 0.7443, 0.919, 0.9822], ["O", "1a", 0.7497, 0.4227, 0.0102], ["O", "1a", 0.8103, 0.9947, 0.3699], ["O", "1a", 0.8886, 0.4899, 0.8101], ["O", "1a", 0.9084, 0.9467, 0.6767], ["O", "1a", 0.9399, 0.2528, 0.1704], ["O", "1a", 0.9746, 0.6068, 0.4066], ["O", "1a", 0.9927, 0.3742, 0.5494]], "relaxed_in": "r²SCAN+U (U = 2.3 eV on Co, 1.7 eV on Mn and 1.4 eV on Ti)", "before_relaxation": {"source": "a calculated one from the Alexandria database", "space_group": "R3", "cell": {"a": 8.626, "c": 20.68}, "sites": [["Co", "3a", 0, 0, 0], ["Co", "3a", 0, 0, 0.4993], ["Mn", "3a", 0, 0, 0.1422], ["Mn", "3a", 0, 0, 0.6432], ["Mn", "3a", 0, 0, 0.8565], ["Ti", "3a", 0, 0, 0.3549], ["P", "9b", 0, 0.7055, 0.7503], ["P", "9b", 0.0013, 0.2954, 0.248], ["O", "9b", 0.0015, 0.8001, 0.8126], ["O", "9b", 0.0132, 0.194, 0.3081], ["O", "9b", 0.0138, 0.8355, 0.4231], ["O", "9b", 0.021, 0.1868, 0.9264], ["O", "9b", 0.1355, 0.4661, 0.8528], ["O", "9b", 0.136, 0.6698, 0.355], ["O", "9b", 0.1672, 0.6813, 0.742], ["O", "9b", 0.1694, 0.4856, 0.2405]]}}, "notes_on_the_results": {"notes": ["The crystal's relaxation began in space group R3 with 36 atoms in the primitive cell, and didn't keep that symmetry.", "Through its 6 O, Co1 shares faces with 2 Mn, and corners with 6 P. Through its 6 O, Co2 shares faces with 1 Mn and 1 Ti, and corners with 6 P. Through its 6 O, each Mn shares a face with 1 Co, and corners with 6 P. Through its 6 O, Ti shares a face with 1 Co, and corners with 6 P. Through its 4 O, each P shares corners with 2 Co, 3 Mn and 1 Ti.", "No other structure of this formula was found to lie lower.", "The magnetic order is undecided, since the lowest states are too close to rank with confidence.", "Occupations of the d shells' natural orbitals, out of 1 for each spin, with U = 2.3 eV on Co and 1.7 eV on Mn and 1.4 eV on Ti: Co1, majority 1.00 × 3, 0.99 × 2 and minority 1.00, 0.99, 0.10, 0.08, 0.03; Co2, majority 1.00 × 3, 0.99 × 2 and minority 1.00, 0.99, 0.10, 0.08, 0.03; Mn3, majority 0.99 × 3, 0.48, 0.46 and minority 0.29, 0.28, 0.14 × 2, 0.11; Mn2, majority 1.00, 0.99 × 2, 0.97, 0.40 and minority 0.22, 0.14, 0.09, 0.07, 0.06. Other sites are left out.", "The electrons with a U may settle in several states, and this is the lowest that a search found in this cell. The orbitals with a U have less symmetry than the starting structure, and the atoms were free to follow.", "The band gap runs from the top of the valence bands at the zone-boundary point k = (0.5, 0, −0.5) in the minority spin to the bottom of the conduction bands at the zone-boundary point k = (0, 0, 0.5) in the other. The least direct gap within one spin lies at a point near k = (0.01, 0, −0.34). Here k is in the reciprocal axes of the conventional cell."]}, "run_times": {"relaxation_and_ground_state": ["The learned potential PET-OMat, first guess at the structure, which DFT may not use (36 atoms): 10 s on 4 vCPUs (Intel Xeon).", "r²SCAN+U single point, 5 runs (36 atoms, 3×3×3 k-mesh, spin-polarised): 53 s to 9.5 min each on 16 vCPUs (AMD EPYC), summing to 35 min.", "r²SCAN+U search for the lowest filling of the orbitals, 3 runs (36 atoms, spin-polarised, light settings): from 7.0 min (8 k-points) to 49 min (9 k-points) on 4 vCPUs (AMD EPYC), summing to 72 min.", "r²SCAN+U single point, 64 runs (spin-polarised): from 26 s (36 atoms, 3×3×3 k-mesh, light settings) to 11 min (72 atoms, 90 k-points) on 16 vCPUs (AMD EPYC), summing to 2.0 h.", "r²SCAN+U relaxation, 3 runs (36 atoms, spin-polarised): from 2.1 min (3×3×3 k-mesh, 7 steps) to 8.0 min (98 k-points, 11 steps) on 16 vCPUs (AMD EPYC), summing to 13 min.", "r²SCAN+U single point with band energies, 2 runs (36 atoms, 180 k-points, spin-polarised): 3.0 min (bands at 59 k-points) and 5.1 min (bands at 229 k-points) on 16 vCPUs (AMD EPYC).", "Together these used 52 vCPU-hours."]}}